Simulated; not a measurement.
{"step": "Al(C2H5)2* + CuCl* → Al(C2H5)2Cl* + Cu*", "face": "η₂-CuAl(001)", "about": "Part of a network of reactions for the thermal atomic layer deposition of CuAl on itself. The slab was cut from the crystal at rev-vdW-DF2's lattice (a = 12.064, b = 4.085, c = 6.914 Å), and is 11.3 Å thick, with its lowest 70% of atoms held and Al and Cu outermost. That cell is monoclinic, with β = 124.9°. In rev-vdW-DF2 it had the lowest surface energy of 43 endings of 6 low-index faces that aren't polar, each in its smallest cell, at chemical potentials midway between those of the film's equilibria with its two neighbouring solids. In rev-vdW-DF2's tests of this slab with Cl, CO and an adatom, a finer k-mesh than the energies' moved an energy of adsorption by up to 0.02 eV (1.6%), a wider cell (where the site was the same) by 0.01 eV (1.1%), and more held layers by 0.05 eV (3.6%), where the percentages are of those energies' mean size. The film is taken to be this form of the crystal, though it may grow in another, or be amorphous.", "method": "Plane-wave PAW DFT in our DFT code. rev-vdW-DF2 made the structures and vibrations, from starts that learned potentials proposed, and r²SCAN+rVV10, optB88-vdW and RPBE are single points on those structures. optB88-vdW is close kin to rev-vdW-DF2, so their agreement shows little, and RPBE has no dispersion, so it binds large fragments too weakly. A star marks what is adsorbed. Each fragment is alone in its cell on a clean face, where a film that grows is crowded and rough. Energies are electronic, with no zero-point energy unless they say so. The slab is Al60Cu55, with its lowest 80 atoms held, in a cell of 1.23 nm² by 30 Å, with a dipole correction. Its k-mesh is 2×2 shifted for structures and 3×3 shifted for energies, which are extrapolated from a Gaussian smearing of 0.2 eV. Each energy had a search for lower electronic states. rev-vdW-DF2's also tested for a magnet, and the other methods have spin only where it found one. Wavenumbers are with the slab held still, so by the reduced mass the stretch of a bond to one of its atoms is too low, by up to about half where that atom is much the lighter. Reactants and products are each at their lowest found, and apart, from runs that aren't among those timed here. For a metal complex that any cycle doses, a whole silane, H2, O2, O3 and N2O, that is only among the forms in which it lands from the gas. Atoms count as bonded within 1.22 times the sum of their covalent radii plus 0.1 Å, and hollows of different stacking aren't told apart.", "search": "The learned potential PET-MAD began 18 scans and 40 guesses with the bonds half made, and refined the lowest, which it also tried at 24 other places. Another learned potential climbed from 32 copies of the lowest tops. DFT tried 3 of the lowest paths, and a lower one may exist. Moves between sites and conformers are taken to be faster than the step. One calculator jumped between all these structures, which is the likely cause of any warning on its trajectory's energy.", "known_errors": ["Against 15 barriers of small molecules on Ru, Rh, Ir and NiAl, derived from measurements (three are those of functionals that match molecular beams, one of them RPBE), the mean absolute error was 0.41 eV (46% of the mean size) in rev-vdW-DF2, 0.50 (55%) in r²SCAN+rVV10, 0.35 (39%) in optB88-vdW and 0.16 (18%) in RPBE. On average rev-vdW-DF2 put the 7 from the gas 0.56 eV (77%) too low, the 5 splittings on the surface 0.29 eV (31%) too low and the 3 recombinations 0.28 eV (22%) too high. In rev-vdW-DF2, 29 differences between them of over 0.2 eV (0.87 on average) were 58% off, and 86% had the right sign. So rev-vdW-DF2 missed our pass mark (0.2 eV and 25%, with differences under 50% off and 85% right in sign). RPBE met it. Trends between faces are barely tested. No measured case had a halogen, a precursor or a large ligand, or was on Mo or a silicide.", "In all 26 whole reactions that were checked against tabulated enthalpies (of metal halides, carbonyls and RuO₄), all four methods put the way from the gaseous precursor to the film too far uphill, by a mean 1.6 to 1.9 eV a molecule (47% to 57% of the mean size). Their spread doesn't show this error, and how it's shared among the steps is unknown.", "A random 162 steps were searched again on PET-MAD alone, about three times as hard and from another seed. In rev-vdW-DF2 its top was over 0.1 eV lower (about 14% of a typical barrier) in 24, and that much higher in 11. Only 10 of the lower ones were converged saddles that lead to the products, and those were at most 0.5 eV lower.", "As a test of the program alone, VASP made r²SCAN+rVV10 single points on the same structures for 1099 steps of smaller fragments without spin. Its barriers differed from our DFT code's by a mean 0.004 eV (0.6% of their mean size), and by at most 0.03."], "outcome": "On the lowest proposed path DFT couldn't converge this step's saddle, so the barrier is only an estimate, which may be too high or too low. The top is no stationary point: DFT relaxed it with its reacting coordinates held where PET-MAD's path was highest, and with springs on any other bond within the adsorbate that was about to part. Its distances from the slab were held too, as a first relaxation slid away from that point or was otherwise unsound. ", "reaction_energy_eV": {"rev-vdW-DF2": 0.05, "r²SCAN+rVV10": 0.15, "optB88-vdW": -0.01, "RPBE": 0.05, "range": "0.16 eV, of values near zero (0.16 eV without RPBE)", "signs": "too near zero to tell"}, "in_rev-vdW-DF2": {"apart": {"Al(C2H5)2*": "Al to 3 Al and 2 Cu; C to 1 Al", "CuCl*": "Cu to 3 Al and 2 Cu; Cl to 1 Al", "Al(C2H5)2Cl*": "Al to 2 Al and 1 Cu; C to 1 Al; Cl to 1 Al", "Cu*": "Cu to 3 Al and 2 Cu"}, "at_the_top": {"bonds_to_the_slab_Å": {"Al1–Cu(s)": [2.44], "Al1–Al(s)": [2.71], "C2–Al(s)": [2.24], "Cu16–Al(s)": [2.45, 2.46, 2.48], "Cu16–Cu(s)": [2.48, 2.56]}, "own_bonds_Å": {"Al1–C2": 2.17, "C2–C5": 1.54, "Al1–C9": 2.0, "C9–C12": 1.53, "Al1–Cl17": 2.19}, "bader_charge_e": -0.97, "bader_charges_e": {"Al1": 2.15, "C2": -0.87, "C5": 0.03, "C9": -0.63, "C12": 0.03, "Cu16": -0.73, "Cl17": -0.82}, "work_function_eV": {"clean": 4.09, "with_it": 4.31}, "d_band_centre_of_the_bonded_atoms_when_clean_eV": -3.54, "largest_move_of_a_slab_atom_Å": 0.38, "wavenumbers_cm-1": "46i 20i 37 58 69 81 107 123 125 130 144 148 158 184 234 244 274 313 374 424 458 556 569 876 882 937 945 979 992 1172 1178 1193 1199 1359 1363 1366 1367 1436 1437 1439 1452 2783 2835 2884 2909 2919 2923 2961 2971 2979 3022"}}, "run_times": ["a search for a fragment's poses with the learned potential PET-MAD (130 atoms): 1,194 s on 16 vCPUs (AMD EPYC).", "a search for a step's saddles with the learned potential PET-MAD (132 atoms): 3,825 s on 16 vCPUs (Intel Xeon).", "rev-vdW-DF2 search for a saddle and its ends in our DFT code, with the learned potential PET-MAD choosing the steps, 3 runs (132 atoms): 835 to 17,706 s each on 16 vCPUs (AMD EPYC, Intel Xeon).", "rev-vdW-DF2 relaxation of a slab in our DFT code (115 atoms): 109 s on 16 vCPUs (Intel Xeon).", "rev-vdW-DF2 single point on a slab in our DFT code, with a search for lower electronic states, 3 runs (115 to 132 atoms): 36 to 857 s each on 16 vCPUs (AMD EPYC, Intel Xeon).", "r²SCAN+rVV10 single point on a slab in our DFT code, with a search for lower electronic states, 2 runs (115 to 132 atoms): 226 to 228 s each on 16 vCPUs (AMD EPYC).", "optB88-vdW single point on a slab in our DFT code, with a search for lower electronic states, 2 runs (115 to 132 atoms): 68 to 135 s each on 16 vCPUs (AMD EPYC, Intel Xeon).", "RPBE single point on a slab in our DFT code, with a search for lower electronic states, 2 runs (115 to 132 atoms): 68 to 85 s each on 16 vCPUs (AMD EPYC).", "searches for saddles and their ends with a learned potential, and not DFT (132 atoms): 12 s on one shared H100.", "rev-vdW-DF2 relaxation of a held top in our DFT code, with the learned potential PET-MAD choosing the steps (132 atoms): 120 s on 16 vCPUs (AMD EPYC).", "rev-vdW-DF2 force constants of an adsorbate by finite differences in our DFT code, 3 runs (132 atoms): 659 to 2,575 s each on 16 vCPUs (AMD EPYC, Intel Xeon)."]}